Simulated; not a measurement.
{"formula": "Ga2BiAs", "space_group": "I-42d", "property": "electron–phonon coupling and superconductivity", "method": {"name": "An attempt at harmonic phonons and their coupling to the electrons by linear response in PBEsol, with spin–orbit coupling", "program": "dft", "known_error": "In our tests on 11 heavy superconductors it gave 0.4 to 3.4 times the measured transition temperatures, and typically 0.8 times."}, "notes": ["It's in PBEsol since we don't run r²SCAN's linear response with spin–orbit coupling."], "caution": "Some of these results are doubtful; see the notes after them.", "structure": {"cell": {"a": 5.99, "c": 11.867}, "sites": [["Ga", "8d", 0.2852, 0.25, 0.125], ["Bi", "4a", 0, 0, 0], ["As", "4b", 0, 0, 0.5]], "relaxed_in": "r²SCAN+rVV10", "starting_structure": "a calculated one from the Alexandria database"}, "values": {"electron_phonon_coupling_lambda": null, "superconducting_temperature_K": null}, "ground_state": {"method": "r²SCAN+rVV10", "program": "dft", "energy_above_hull_meV_per_atom": 33, "magnetic_order": "none"}, "notes_on_the_results": {"notes": ["No value is given. On its mesh of k-points, and without spin–orbit coupling, PBEsol gives it a gap of about 0.1 eV, so the linear response wasn't started. The crystal may be a semiconductor, or a semimetal whose small pockets that mesh misses.", "The run wasn't on the structure given, but on the one to which it relaxes again in PBEsol without dispersion forces or spin–orbit coupling.", "The remaining notes are on the crystal's structure and ground state.", "The ground state's bands, in r²SCAN+rVV10, touch or overlap only slightly, and that functional can close a real gap."]}, "run_times": {"this_property": ["PBEsol single point, 2 runs (8 atoms): 7 s (75 k-points) and 7 s (200 k-points) on 4 vCPUs (AMD EPYC).", "PBEsol relaxation (8 atoms, 200 k-points, 5 steps): 16 s on 4 vCPUs (AMD EPYC).", "Together these used 2.0 vCPU-minutes."]}}